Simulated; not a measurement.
{"molecule": "Ir(C2H4)(CO)", "what": "The cross section and rate for the ionisation of carbonyl(ethylene)iridium by electrons, with its polarisability, in the gas", "formula": "C3H4IrO", "ligands": {"C2H4": "ethylene", "CO": "carbonyl"}, "about": "Each species is calculated as one molecule in vacuum, in its lowest form found. Molecules are chosen to fill series, and some have never been made.", "series": ["The ions of M(C2H4)(CO), in the gas", "The ions of Ir(CO)L (L neutral), in the gas", "The ions of Ir(C2H4)₂₋ₙ(CO)ₙ, in the gas"], "method": {"structure": "The lowest form found of the neutral, a doublet, from starts that the learned potential OrbMol-v2 proposed. It was relaxed in ωB97X-D3(BJ), in PySCF.", "cross_section": "The binary-encounter-Bethe (BEB) model of Kim and Rudd (Phys. Rev. A 50, 3954), a formula with no fitted constant, on the binding and kinetic energies of Hartree–Fock orbitals from PySCF 2.15.1. Those are in def2-TZVP. The level with the largest share (99%) of the orbital that ωB97X-D3(BJ)'s ion lacks is moved to ωB97M-V's vertical ionisation energy, as is any that lies above that, and the others keep Hartree–Fock's energies, which are often too deep. The rates depend strongly on those levels, so they're rougher than the peak. It's the total over all the ions that a collision gives, but leaves out excitation followed by autoionisation. Orbitals of like energies are listed together. Atoms beyond Ne have that basis uncontracted, and SBKJC core potentials, after Huo and Kim (Chem. Phys. Lett. 319, 576). Ionisation from those cores is left out.", "on_G₀W₀'s_levels": "The same sum, on ωB97X-D3(BJ)'s orbitals in that basis, with their binding energies from PySCF's G₀W₀ (density-fitted, by analytic continuation), and with no level moved. Each estimates a band of the photoelectron spectrum, without spin–orbit coupling, though beyond about 20 eV a real band often breaks up into satellites. Levels that DFT puts deeper than 40 eV only keep DFT's energies, and are marked so. A level's make-up is Löwdin's, in the free atoms' orbitals. Each spin has levels of its own, which only roughly stand for the ion's multiplets.", "dipole_and_polarisability": "ωB97M-V without its VV10 term, in PySCF, with all electrons in x2c-TZVPPall and diffuse functions. The polarisability is the electronic part alone, from the dipole in small static fields."}, "checks_against_measurements": ["On 1 measured peak cross section of a transition metal's compound, BEB on Hartree–Fock's levels is off by 0.30 Å² (2.0%), but that is too few to judge. BEB on G₀W₀'s levels is off by 9.7%.", "The rates, and the cross sections away from the peak, aren't checked.", "On 23 measured first photoelectron bands of transition metals' compounds (mostly closed shells), G₀W₀ is off by a mean of 0.25 eV (2.6%) and at most 0.7 eV, which passes the limit of 5% that was set beforehand. Their deeper levels aren't checked.", "On 16 measured polarisabilities (of hydrides, halides, three metallocenes and OsO4), ωB97M-V is off by a mean of 0.31 Å³ (3.6%), which passes the limit of 6% that was set beforehand, as do its trends. It had no case like this one, so this counts as unchecked."], "vertical_ionisation_energy_eV": {"ωB97M-V": 7.87, "PBE0-D3(BJ)": 7.93, "r²SCAN-D4": 8.03, "B2GP-PLYP-D3(BJ)": 8.14, "CCSD(T)": 8.07}, "Hartree–Fock_orbitals_[binding_eV,kinetic_eV,electrons]": [[7.6, 35.5, 1, "moved to the ionisation energy"], [9.0, 38.5, 1], [9.4, 53.1, 1], [9.6, 48.5, 1], [9.8, 56.3, 1], [10.5, 55.1, 2], [10.6, 53.5, 1], [11.4, 59.0, 1], [12.2, 34.3, 2], [14.6, 28.9, 2], [16.6, 36.0, 2], [17.0, 51.7, 3], [17.3, 52.7, 1], [18.2, 25.6, 2], [18.3, 49.2, 2], [21.7, 66.5, 2], [22.5, 34.1, 2], [29.0, 39.3, 2], [40.6, 77.6, 2], [63.6, 60.4, 2], [65.7, 59.6, 2], [66.6, 59.7, 2], [112.7, 45.6, 2], [307.4, 436.0, 6], [561.6, 794.4, 2]], "BEB_cross_section_Å²": {"8 eV": 0.0137, "10 eV": 0.376, "12 eV": 1.27, "15 eV": 2.89, "20 eV": 5.61, "30 eV": 9.81, "50 eV": 13.3, "70 eV": 14.1, "100 eV": 13.8, "200 eV": 11.2, "500 eV": 6.7, "1000 eV": 4.1}, "its_peak": {"eV": 76, "Å²": 14.1}, "BEB_rate_coefficient_for_Maxwellian_electrons_m³_per_s": {"kT = 2 eV": {"value": 6.3e-16, "with_the_methods'_highest_and_lowest_ionisation_energies": [6e-16, 6.3e-16]}, "kT = 3 eV": {"value": 4.1e-15, "with_the_methods'_highest_and_lowest_ionisation_energies": [3.9e-15, 4.1e-15]}, "kT = 5 eV": {"value": 2.2e-14, "with_the_methods'_highest_and_lowest_ionisation_energies": [2.2e-14, 2.2e-14]}, "kT = 10 eV": {"value": 1e-13, "with_the_methods'_highest_and_lowest_ionisation_energies": [1e-13, 1e-13]}}, "on_G₀W₀'s_levels": {"G₀W₀_levels_[binding_eV,kinetic_eV,electrons,make-up]": [[7.7, 37.8, 1, "53% Ir 5d, 38% Ir 6s"], [8.2, 55.9, 1, "96% Ir 5d"], [8.5, 39.0, 1, "54% Ir 5d, 38% Ir 6s"], [8.6, 55.7, 2, "88% Ir 5d"], [9.1, 50.1, 1, "69% Ir 5d, 20% C 2p"], [9.2, 57.1, 2, "90% Ir 5d"], [9.5, 50.9, 1, "69% Ir 5d"], [11.6, 34.6, 2, "81% C 2p"], [13.6, 29.1, 2, "50% C 2p, 46% H 1s"], [15.1, 37.8, 2, "63% C 2p"], [15.5, 52.6, 4, "64% O 2p, 31% C 2p"], [16.1, 51.2, 2, "30% O 2p, 26% C 2p"], [16.7, 25.8, 2, "65% C 2p, 26% H 1s"], [18.7, 64.1, 2, "38% O 2p, 27% C 2s"], [20.1, 34.9, 2, "35% C 2s, 34% H 1s"], [25.1, 40.0, 2, "63% C 2s, 20% H 1s"], [34.5, 78.7, 2, "57% O 2s"], [58.2, 60.6, 3, "99% Ir 5p", "DFT's"], [59.1, 60.4, 3, "99% Ir 5p", "DFT's"], [101.9, 46.7, 2, "97% Ir 5s", "DFT's"], [281.2, 435.4, 6, "99% C 1s", "DFT's"], [524.9, 793.7, 2, "100% O 1s", "DFT's"]], "BEB_cross_section_Å²": {"8 eV": 0.0346, "10 eV": 0.874, "12 eV": 2.16, "15 eV": 4.12, "20 eV": 7.52, "30 eV": 12.3, "50 eV": 15.9, "70 eV": 16.6, "100 eV": 16.1, "200 eV": 12.9, "500 eV": 7.63, "1000 eV": 4.64}, "its_peak": {"eV": 72, "Å²": 16.6}, "BEB_rate_coefficient_for_Maxwellian_electrons_m³_per_s": {"kT = 2 eV": 1.1e-15, "kT = 3 eV": 6.2e-15, "kT = 5 eV": 3.1e-14, "kT = 10 eV": 1.3e-13}, "agreement": "Its first level, at 7.68 eV, is 3% below ωB97M-V's vertical ionisation energy without its spin–orbit shift. Its peak is 18% above that on Hartree–Fock's levels, and its rate at kT = 3 eV is 52% above theirs."}, "in_ωB97M-V": {"dipole_moment_D": 2.42, "mean_polarisability_Å³": 12.6}, "atoms_in_ωB97X-D3(BJ)_Å": "Ir 0.000 0.000 0.000; C 1.646 0.870 1.128; C 1.604 1.490 -0.106; H 2.341 0.060 1.327; H 1.203 1.332 2.005; H 1.134 2.463 -0.221; H 2.276 1.185 -0.902; C -1.414 -1.248 -0.025; O -2.266 -2.007 -0.023", "run_times": ["ωB97X-D3(BJ) relaxations of a neutral species, with its vibrations, and its single points in four functionals and with spin–orbit coupling, and its ions at that structure, its Hartree–Fock orbitals and its dipole in small fields, in PySCF (9 atoms): 1,201 s on 8 vCPUs (AMD EPYC).", "ωB97X-D3(BJ) single points of a neutral and its cation, with the neutral's Hartree–Fock orbitals and G0W0 levels, in PySCF (9 atoms): 168 s on 4 vCPUs (Intel Xeon)."]}